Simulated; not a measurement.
{"material": "amorphous Si₇₀Al₁₆Zr₁₄ oxynitride with 38% N", "nominal_atomic_percent": {"Al": 6.12, "N": 23.46, "O": 38.28, "Si": 26.78, "Zr": 5.36}, "how_its_cells_were_made": "The learned potential PET-MAD-S 1.6 cooled 6 melts of about 102 atoms (starting temperature 4000 to 4100 K) at 87 to 91 K/ps, with its pressure corrected to DFT's, to 45% of their starting temperature, and then to 300 K in a few ps. VASP, in r²SCAN+rVV10 without spin, then relaxed each glass's atoms and volume at 0 K. Springs kept the hot anions from pairing. So fast a quench leaves more disorder than a real glass has, and the composition may really crystallise or unmix.", "cell": "Number 3 of 6. One cell's values scatter about the glass's.", "atoms_in_the_cell": {"Al": 7, "N": 23, "O": 38, "Si": 26, "Zr": 5}, "structure": {"method": "A learned potential's quench, last relaxed in r²SCAN+rVV10 by our DFT code.", "cubic_cell_side_angstrom": 10.568, "positions_angstrom": {"Al": [[4.63, 8.15, 9.93], [3.49, 7.32, 6.99], [0.55, 7.4, 5.84], [9.07, 0.86, 9.16], [4.39, 0.44, 0.18], [8.23, 4.31, 6.08], [9.02, 0.28, 3.01]], "N": [[9.7, 0.99, 7.21], [3.94, 6.88, 3.74], [9.98, 3.73, 5.98], [1.03, 5.98, 4.74], [3.11, 4.08, 4.07], [1.67, 2.27, 6.6], [3.47, 7.88, 1.08], [6.18, 0.99, 7.3], [8.21, 2.58, 9.29], [4.08, 3.11, 1.67], [8.43, 10.54, 4.72], [6.16, 1.23, 4.0], [4.74, 9.43, 3.15], [0.2, 9.21, 5.44], [4.83, 1.91, 9.56], [0.24, 10.5, 2.91], [0.16, 3.25, 8.64], [4.5, 9.86, 9.33], [8.58, 5.41, 4.64], [2.54, 5.49, 1.91], [6.3, 8.16, 0.34], [7.76, 6.37, 2.09], [4.24, 6.86, 8.59]], "O": [[9.83, 3.72, 0.67], [7.43, 4.85, 7.6], [8.92, 8.51, 0.97], [1.52, 2.72, 2.11], [10.46, 0.74, 10.24], [10.07, 8.86, 8.33], [6.06, 4.85, 3.93], [4.92, 4.19, 7.57], [1.24, 5.31, 10.03], [5.27, 5.9, 1.53], [9.2, 5.3, 9.41], [5.5, 0.78, 1.44], [4.35, 4.58, 10.06], [7.81, 7.36, 8.47], [10.53, 6.87, 1.98], [8.9, 8.13, 3.69], [1.74, 7.72, 7.23], [2.61, 4.53, 8.1], [7.76, 3.75, 2.5], [9.78, 6.77, 6.78], [2.92, 10.56, 1.25], [3.73, 0.88, 7.11], [9.28, 1.73, 2.09], [10.29, 4.04, 3.2], [7.22, 2.85, 6.08], [4.17, 8.47, 5.88], [1.53, 8.35, 9.83], [6.47, 8.25, 4.68], [7.86, 10.33, 9.91], [7.46, 10.07, 2.18], [4.8, 2.57, 5.42], [8.36, 8.95, 6.46], [2.22, 0.19, 5.06], [2.14, 8.86, 3.28], [1.66, 10.25, 7.8], [6.76, 5.61, 10.09], [3.33, 5.78, 6.02], [2.39, 2.85, 10.13]], "Si": [[7.56, 9.31, 0.53], [9.02, 7.9, 7.57], [6.19, 1.62, 5.68], [4.13, 5.2, 8.6], [7.54, 5.2, 3.35], [7.94, 8.89, 4.76], [3.3, 9.22, 2.19], [10.25, 4.82, 4.65], [5.94, 0.07, 2.8], [3.89, 6.51, 2.07], [2.21, 0.66, 6.62], [2.65, 3.83, 2.39], [9.53, 10.32, 6.04], [1.56, 3.95, 9.23], [0.03, 2.54, 7.03], [9.31, 3.33, 2.14], [7.79, 5.8, 8.87], [2.75, 5.77, 4.43], [3.99, 3.08, 10.53], [9.06, 7.46, 2.21], [4.81, 8.24, 4.42], [9.43, 3.69, 9.66], [6.58, 6.56, 0.86], [4.81, 0.57, 8.28], [1.15, 9.86, 4.16], [1.15, 8.83, 8.37]], "Zr": [[3.27, 3.58, 6.22], [0.89, 1.03, 1.3], [1.42, 6.82, 0.65], [5.25, 3.13, 3.39], [6.52, 2.85, 8.24]]}}, "density": {"method": "The volume that VASP's r²SCAN+rVV10 gave after the learned potential's quench.", "known_error": "It was 4% from the measured density (root mean square) in 45 oxide glasses and dense films.", "g_per_cm3": 3.24}, "thermal_conductivity": {"method": "Calculated by the harmonic theory of Allen and Feldman, in r²SCAN+rVV10 without spin, by our plane-wave PAW DFT code. That relaxed the cell's atoms again at its volume, to 0.003 eV/Å, and found its force constants by perturbation theory, at 500 eV and Γ. They were interpolated to 4×4×4 wavevectors, with the long-ranged forces of the Born charges. A mode's diffusivity sums its couplings to the others by the heat flux, and we gave that sum's delta function a Gaussian's standard deviation of 1.6 meV, which is four spacings of the lower half of the modes. The modes have Bose–Einstein statistics, and the structure is frozen at every temperature. Anharmonicity, the long free paths of sound waves, any electrons' heat and a film's interfaces are left out.", "known_error": "It usually reads low, and it failed its check on films. For about 55 bulk oxide glasses at room temperature, it gave a median 0.8 of the measured value, and 0.65 to 1.1 for eight in ten. About a quarter of those were measured as diffusivities, which we multiplied by our own heat capacities. For 19 oxide and nitride films the median was 0.8 too, but that range was 0.5 to 1.6, and it predicted the changes between one laboratory's films no better than assuming none. In–Zn and In–Ga–Zn oxides read 0.45 to 0.75, and no oxide of Hf or Zr could be checked. Other temperatures are nearly unchecked, and the cold values can be much lower still, as Si₃N₄'s was at 100 K.", "at_300_k_w_per_m_k": 1.03, "along_x_y_and_z_at_300_k_w_per_m_k": [0.953, 0.978, 1.16], "by_temperature_w_per_m_k": {"100 K": 0.448, "150 K": 0.664, "200 K": 0.823, "250 K": 0.942, "300 K": 1.03, "400 K": 1.15, "500 K": 1.23, "600 K": 1.28}}, "dielectric_response": {"method": "Perturbation theory in r²SCAN+rVV10 by our DFT code, on a shifted 2×2×2 mesh, with the ions' part from the harmonic modes at Γ. One soft mode can dominate that part in a cell.", "known_error": "These weren't themselves checked against measurements. In 356 oxide cells both constants were a median 2% above those of a method in VASP, whose static constant erred by about 25% against measured oxides. That one was 1.6 to 1.8 times too high for five of nine films with much La or Zr, and only 0.4 to 0.6 of the four highest measured constants, those of Nb₂O₅, SrTa₂O₆, LaLuO₃ and a bismuth borate.", "electronic_dielectric_constant": 3.43, "static_dielectric_constant": 8.43, "mean_born_charges_e": {"Al": 2.82, "N": -2.35, "O": -1.95, "Si": 3.34, "Zr": 4.36}}, "run_times": ["r²SCAN+rVV10 relaxation, perturbation theory with a field and Allen–Feldman sums in our DFT code (99 atoms): 432 s on 16 vCPUs (AMD EPYC)."]}